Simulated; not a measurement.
{"formula": "Ba2GaSn3", "space_group": "Cm", "property": "Bader charges", "method": {"name": "r²SCAN, with Bader's analysis of the density", "program": "our DFT code", "known_error": "In our tests on over 100 crystals, our DFT code's and VASP's mean charges of an element differed by 0.01 e in the median, and by about 0.3 e at most, in perchlorates, where our DFT code's match a calculation with all the electrons."}, "notes": ["A Bader charge is not an oxidation state: in a salt it's usually smaller, and in an alloy it also counts how the atoms share the space.", "Our own script averages the atoms' charges, and gives any maximum of the density on a bond between two like atoms of a non-metal or metalloid to those atoms.", "Electrons between the atoms, as in an electride, count as an atom's unless the density has a maximum there.", "The values leave out spin–orbit coupling."], "structure": {"cell": {"a": 13.53, "b": 4.649, "c": 8.065, "beta": 126.5}, "sites": [["Ba", "2a", 0, 0, 0], ["Ba", "2a", 0.4919, 0, 0.4991], ["Ga", "2a", 0.192, 0, 0.8651], ["Sn", "2a", 0.2842, 0, 0.6391], ["Sn", "2a", 0.7014, 0, 0.3718], ["Sn", "2a", 0.776, 0, 0.0972]], "relaxed_in": "r²SCAN", "starting_structure": "a calculated one from the Alexandria database"}, "values": {"mean_charges_e": {"Ba": 1.23, "Ga": -0.48, "Sn": -0.66}, "mean_basin_volumes_Å3": {"Ba": 30.4, "Ga": 28.8, "Sn": 38.1}}, "ground_state": {"method": "r²SCAN", "program": "our DFT code", "energy_above_hull_meV_per_atom": 18, "magnetic_order": "none"}, "run_times": {"this_property": ["Our DFT code, r²SCAN single point with Bader charges (6 atoms, 432 k-points): 26 s on 4 vCPUs (AMD EPYC)."]}}